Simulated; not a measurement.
{"formula": "FePt6Cu", "space_group": "Fm-3m", "property": "magnetic moments under pressure", "method": {"name": "r²SCAN, from cells of slightly less and more volume with the shape and atoms relaxed, at 0 K", "program": "dft", "known_error": "In our tests of r²SCAN on three strongly magnetic metals, the net moment's fall with pressure was within 12% of the measured one in two of them, but three times too small in YFe₂, and in 29 crystals whose d ln m/d ln V was 1 or more, another meta-GGA found no magnetic order in half, and typically differed by a factor of two in the rest."}, "notes": ["The values leave out spin–orbit coupling.", "The remaining notes are on the crystal's structure and ground state.", "r²SCAN puts the magnetic metals Cr, Fe and Co too low in energy beside many of their compounds, so one that has been made can seem unstable, most of all where that element is among its competing phases.", "r²SCAN can give a metal moments that are too large, or that the real one lacks, and can choose the wrong order."], "values": {"log_moment_slope_with_log_volume": 0.85, "hydrostatic_bulk_modulus_GPa": 246}, "structure": {"cell": {"a": 7.749}, "sites": [["Fe", "4a", 0, 0, 0], ["Pt", "24d", 0, 0.25, 0.25], ["Cu", "4b", 0.5, 0.5, 0.5]], "relaxed_in": "r²SCAN", "starting_structure": "a calculated one, made by putting other elements into a structure from the Materials Project or the Crystallography Open Database and relaxing it with the learned potential PET-OMat"}, "ground_state": {"method": "r²SCAN", "program": "dft", "energy_above_hull_meV_per_atom": 16, "magnetic_order": "ferromagnetic"}, "notes_on_the_results": {"notes": ["With 2% less and more volume (steps of 0.02 in ln V), and the shape and atoms relaxed, in the same magnetic order, the pressure changes by +5.19 and −4.67 GPa, which is a bulk modulus of 246 GPa.", "The integral of the spin density's size, which is 0.64 μB per atom, changes by −1.65% when squeezed and by +1.73% when stretched, so d ln m/d ln V is 0.85. The net moment changes by −0.074 and +0.077 μB per formula unit.", "The remaining notes are on the crystal's structure and ground state.", "The crystal lies 16 meV per atom above another structure of this formula, one from Alexandria in space group P4/mmm."]}, "run_times": {"this_property": ["r²SCAN relaxation in a fixed cell, 3 runs (8 atoms, 9×9×9 k-mesh, spin-polarised, 1 step): 9 to 22 s each on 16 vCPUs (Intel Xeon), summing to 42 s."]}}